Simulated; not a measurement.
{"case": "Cd in place of Al or Ga at the interface of Al₀.₂₅Ga₀.₇₅As on GaAs(001)", "method": "The results below are calculated by density functional theory, and not measured. Each follows the name of its functional. The learned potential PET-MAD relaxed 92 starting structures. From its lowest and displacements of the best, r²SCAN in our DFT code (PAW, 500 eV, Gaussian smearing of 0.1 eV) relaxed 20 to 0.02 eV/Å on a shifted 3×3 k-mesh, and gave the listed sites' values on 7×7. The cell keeps the clean superlattice's size. HSE06, also in our DFT code, ran on the whole cell at r²SCAN's structures. Its value is its difference from r²SCAN on 2×2, added to r²SCAN's. Taking that on 2×2 with another shift instead moves the energies and shifts that are given by up to 0.01 eV. For 4 of HSE06's sites our DFT code warned that a state with a gap or unpaired electrons might lie lower, which wasn't pursued. Band edges are the bulk crystal's in the same functional, placed in the cell by the potential at its atoms. For the lower density, only each region's lowest site, and any undistorted rival of a distorted one, were relaxed again by r²SCAN in a wider cell, with spin where they had it and values on 4×4. The meshes leave a change of under about 0.03 eV between the densities unresolved. A site has spin only where a moment is given. Nothing has spin–orbit coupling.", "check_against_measurements": "Eight partition energies, of B, P and As between Si or Ge and SiGe and of Be and Zn at junctions on GaAs and InP, were compared with values worked out from measured concentrations, after scaling to the measured alloy where that differed. r²SCAN had the preferred side right in all eight and missed them by 0.05 eV (root mean square), and HSE06 by 0.07 eV, against 0.12 eV for guessing no preference. Arsenic was tested only against Ge, and the values on Si are means over two ordered alloys, of which that with 25% Ge gave P no preference. No measurement tested the segregation energies to the interface itself, the shifts, the offsets, any interstitial, any other dopant or host, or any other sort of junction.", "numerical_checks": "In 13 cases at such junctions, r²SCAN single points in VASP came within 0.02 eV of our DFT code's for one segregation energy each and any shift, and a finer k-mesh moved those by up to 0.02 eV. A longer search found no lower site for that energy. In eight more, with Li, Na, Cu, Br, Tl, Pb, Sc and Cd, r²SCAN in VASP came within 0.03 eV.", "limits": "This is one ordered interface at 0 K, with one dopant atom in each cell. It has no steps, dislocations, vacancies, clusters or second phases, which can dominate a real sample, and nothing tests whether so much of the dopant would dissolve.", "interface": "Calculated figures here are r²SCAN's, unless another method is named. The cell is a coherent (001) superlattice of 28 Å of GaAs and 28 Å of Al₀.₂₅Ga₀.₇₅As, in the zinc-blende structure, at r²SCAN's lattice constant of GaAs (a = 5.667 Å). The Al₀.₂₅Ga₀.₇₅As has under 0.1% of strain. The Al₀.₂₅Ga₀.₇₅As is an ordered stand-in for the random alloy, in which every As has one Al and three Ga neighbours. Its cation planes are alternately half Al and pure Ga, and the boundary is taken at the plane of Ga before the first with Al. The atoms and the period were relaxed in r²SCAN from the ideal lattice's sites. No intermixed or stepped interface was tried, and there are no dislocations.", "definitions": "The segregation energy is that of the cell with Cd on the lowest site found at the interface, less that with it on the lowest found in one side's interior, both in place of Al or Ga. It is negative where the dopant prefers the interface, which reaches from about 3.5 Å under the boundary to 3.5 Å over it. The boundary is the height at which GaAs, below, meets Al₀.₂₅Ga₀.₇₅As. The energies in sites count from that lowest site at the interface. Every cell is neutral and has one dopant, so in an interior too the dopants form a sheet. Its carriers can pass to the other side, 1 to 2 nm away, so that reference isn't a bulk crystal's at a set Fermi level. The shift is the rise that the dopant gives to the bands of Al₀.₂₅Ga₀.₇₅As against those of GaAs, from the electrostatic potential at each side's deep atoms, followed along its slope to the boundary. Only one of the cell's two interfaces is doped. An offset is the edge of Al₀.₂₅Ga₀.₇₅As less that of GaAs. Sites that replace different atoms are compared at the chemical potentials that the crystals GaAs and AlGa₃As₄ set. It wasn't tried in place of As or as an interstitial, where it may lie lower.", "dopant_density_in_1e14_per_cm2": 1.56, "segregation_energy_eV": {"from the interior of GaAs": {"r2SCAN": 0.01, "HSE06": 0.01}, "from the interior of Al₀.₂₅Ga₀.₇₅As": {"r2SCAN": -0.02, "HSE06": -0.02}}, "band_offset_shift_eV": {"r2SCAN": null, "HSE06": null}, "lowest_site_at_the_interface": {"relaxed_in": "r2SCAN", "place": "the first atomic layer of GaAs", "sort": "in place of Ga", "height_over_the_boundary_A": 0.0, "neighbours": "4 As at 2.57 to 2.58 Å", "replaces_atom": 77}, "partition_energy_eV": {"inside Al₀.₂₅Ga₀.₇₅As less inside GaAs": {"r2SCAN": 0.02, "HSE06": 0.03}}, "band_offsets_eV": {"r2SCAN": {"clean": {"valence": -0.13, "conduction": 0.21}}, "HSE06": {"clean": {"valence": -0.13, "conduction": 0.19}}}, "at_a_lower_density_in_r2SCAN": {"dopant_density_in_1e14_per_cm2": 0.78, "segregation_energy_eV": {"from the interior of GaAs": 0.02, "from the interior of Al₀.₂₅Ga₀.₇₅As": -0.02}, "band_offset_shift_eV": null, "neighbours_at_the_interface": "4 As at 2.58 to 2.59 Å"}, "sites": [{"relaxed_in": "r2SCAN", "place": "the interior of GaAs", "sort": "in place of Ga", "height_over_the_boundary_A": -14.2, "neighbours": "4 As at 2.57 Å", "replaces_atom": 37, "counts_as_the_interface": false, "energy_eV": {"r2SCAN": -0.01, "HSE06": -0.01}}, {"relaxed_in": "r2SCAN", "place": "the seventh atomic layer of GaAs", "sort": "in place of Ga", "height_over_the_boundary_A": -8.5, "neighbours": "4 As at 2.57 Å", "replaces_atom": 53, "counts_as_the_interface": false, "energy_eV": {"r2SCAN": -0.01}}, {"relaxed_in": "r2SCAN", "place": "the third atomic layer of GaAs", "sort": "in place of Ga", "height_over_the_boundary_A": -2.8, "neighbours": "4 As at 2.57 Å", "replaces_atom": 71, "counts_as_the_interface": true, "energy_eV": {"r2SCAN": 0.0}, "band_offset_shift_eV": {"r2SCAN": null}}, {"relaxed_in": "r2SCAN", "place": "the first atomic layer of GaAs", "sort": "in place of Ga", "height_over_the_boundary_A": 0.0, "neighbours": "4 As at 2.57 to 2.58 Å", "replaces_atom": 77, "counts_as_the_interface": true, "energy_eV": {"r2SCAN": 0.0, "HSE06": 0.0}, "band_offset_shift_eV": {"r2SCAN": null, "HSE06": null}}, {"relaxed_in": "r2SCAN", "place": "the second atomic layer of Al₀.₂₅Ga₀.₇₅As", "sort": "in place of Al", "height_over_the_boundary_A": 2.8, "neighbours": "4 As at 2.57 to 2.58 Å", "replaces_atom": 85, "counts_as_the_interface": true, "energy_eV": {"r2SCAN": 0.01}, "band_offset_shift_eV": {"r2SCAN": null}}, {"relaxed_in": "r2SCAN", "place": "the second atomic layer of Al₀.₂₅Ga₀.₇₅As", "sort": "in place of Ga", "height_over_the_boundary_A": 2.8, "neighbours": "4 As at 2.58 Å", "replaces_atom": 87, "counts_as_the_interface": true, "energy_eV": {"r2SCAN": 0.0, "HSE06": 0.0}, "band_offset_shift_eV": {"r2SCAN": null, "HSE06": null}}, {"relaxed_in": "r2SCAN", "place": "the interior of Al₀.₂₅Ga₀.₇₅As", "sort": "in place of Ga", "height_over_the_boundary_A": 11.3, "neighbours": "4 As at 2.58 Å", "replaces_atom": 109, "counts_as_the_interface": false, "energy_eV": {"r2SCAN": 0.02, "HSE06": 0.02}}, {"relaxed_in": "r2SCAN", "place": "the interior of Al₀.₂₅Ga₀.₇₅As", "sort": "in place of Al", "height_over_the_boundary_A": 14.2, "neighbours": "4 As at 2.57 to 2.58 Å", "replaces_atom": 117, "counts_as_the_interface": false, "energy_eV": {"r2SCAN": 0.04}}], "change_in_an_electrons_potential_energy": {"about": "In r²SCAN, with the dopant on that lowest site: the median over the other atoms in slices of 4 Å, against the deep atoms of GaAs.", "height_over_the_boundary_A": [-26, -22, -18, -14, -10, -6, -2, 2, 6, 10, 14, 18, 22, 26, 28], "eV": [-0.01, -0.01, -0.01, 0.0, 0.02, 0.07, 0.15, 0.2, 0.13, 0.09, 0.06, 0.04, 0.02, 0.01, 0.0]}, "why_null": ["For r²SCAN's shift, HSE06's shift, the lower density's shift and a shift in sites: the doped cell has a partly filled band or bent bands, so that the shift depends on where it's read."], "structures": {"about": "Cartesian positions in Å, both relaxed in r²SCAN. The doped one has the lowest site at the interface, and began from PET-MAD's relaxed structure. Atoms count from 1.", "cell": [[8.0147, 0.0, 0.0], [0.0, 8.0147, 0.0], [0.0, 0.0, 56.6979]], "boundary_z": 27.62, "clean": ["As 4.007 2.005 0.701", "As -0.001 6.013 0.701", "As 4.007 6.010 0.701", "As -0.001 2.002 0.701", "Ga -0.001 0.000 2.118", "Ga 4.007 4.007 2.118", "Ga 4.007 0.000 2.116", "Ga 0.000 4.007 2.116", "As 2.004 0.000 3.534", "As 6.011 4.007 3.534", "As 6.010 0.000 3.534", "As 2.003 4.007 3.534", "Ga 2.004 2.003 4.951", "Ga 6.011 6.011 4.951", "Ga 2.004 6.011 4.951", "Ga 6.011 2.004 4.951", "As 4.008 2.003 6.367", "As 0.000 6.011 6.368", "As 4.007 6.010 6.368", "As 0.000 2.003 6.367", "Ga 0.000 0.000 7.784", "Ga 4.007 4.007 7.784", "Ga 4.007 0.000 7.784", "Ga 0.000 4.007 7.784", "As 2.004 0.000 9.201", "As 6.011 4.007 9.201", "As 6.011 0.000 9.201", "As 2.004 4.007 9.201", "Ga 2.004 2.003 10.618", "Ga 6.011 6.011 10.618", "Ga 2.003 6.011 10.618", "Ga 6.011 2.004 10.618", "As 4.007 2.004 12.035", "As 0.000 6.011 12.035", "As 4.007 6.011 12.035", "As 0.000 2.004 12.034", "Ga -0.001 0.000 13.451", "Ga 4.007 4.008 13.451", "Ga 4.007 0.000 13.452", "Ga -0.001 4.007 13.451", "As 2.003 0.001 14.868", "As 6.010 4.008 14.868", "As 6.010 0.001 14.868", "As 2.003 4.008 14.868", "Ga 2.003 2.004 16.284", "Ga 6.010 6.012 16.285", "Ga 2.003 6.012 16.285", "Ga 6.010 2.005 16.284", "As 4.006 2.004 17.701", "As -0.001 6.012 17.701", "As 4.006 6.012 17.701", "As -0.001 2.005 17.701", "Ga -0.001 0.001 19.118", "Ga 4.006 4.008 19.118", "Ga 4.006 0.001 19.119", "Ga -0.001 4.008 19.118", "As 2.002 0.001 20.535", "As 6.009 4.008 20.535", "As 6.009 0.001 20.535", "As 2.002 4.008 20.535", "Ga 2.002 2.004 21.952", "Ga 6.009 6.011 21.952", "Ga 2.002 6.012 21.952", "Ga 6.010 2.004 21.952", "As 4.006 2.004 23.368", "As -0.002 6.011 23.368", "As 4.005 6.012 23.368", "As -0.002 2.005 23.368", "Ga -0.001 0.001 24.784", "Ga 4.006 4.008 24.784", "Ga 4.006 0.000 24.786", "Ga -0.001 4.008 24.786", "As 2.001 0.000 26.201", "As 6.008 4.007 26.201", "As 6.011 0.000 26.201", "As 2.004 4.007 26.201", "Ga 2.003 2.003 27.618", "Ga 6.010 6.011 27.618", "Ga 2.003 6.011 27.618", "Ga 6.010 2.003 27.618", "As 4.007 2.003 29.037", "As 0.000 6.011 29.037", "As 4.007 6.011 29.037", "As -0.001 2.003 29.037", "Al 0.000 0.000 30.454", "Al 4.008 4.007 30.453", "Ga 4.007 0.000 30.456", "Ga -0.001 4.007 30.456", "As 2.001 -0.001 31.872", "As 6.009 4.006 31.872", "As 6.013 -0.001 31.872", "As 2.006 4.006 31.872", "Ga 2.004 2.003 33.291", "Ga 6.011 6.010 33.291", "Ga 2.004 6.010 33.291", "Ga 6.011 2.003 33.291", "As 4.008 2.004 34.710", "As 0.000 6.012 34.710", "As 4.008 6.009 34.710", "As 0.000 2.002 34.710", "Al 0.000 0.000 36.127", "Al 4.007 4.007 36.127", "Ga 4.007 0.000 36.127", "Ga 0.000 4.007 36.127", "As 2.003 0.000 37.544", "As 6.010 4.007 37.545", "As 6.013 0.000 37.544", "As 2.006 4.007 37.544", "Ga 2.004 2.004 38.964", "Ga 6.011 6.011 38.964", "Ga 2.004 6.011 38.964", "Ga 6.011 2.003 38.964", "As 4.008 2.005 40.383", "As 0.000 6.013 40.383", "As 4.008 6.010 40.383", "As 0.000 2.002 40.383", "Al 0.000 0.000 41.800", "Al 4.007 4.008 41.800", "Ga 4.007 0.000 41.800", "Ga -0.001 4.007 41.800", "As 2.002 0.001 43.217", "As 6.009 4.008 43.217", "As 6.012 0.001 43.217", "As 2.005 4.008 43.217", "Ga 2.003 2.004 44.636", "Ga 6.010 6.011 44.637", "Ga 2.003 6.012 44.636", "Ga 6.010 2.004 44.636", "As 4.006 2.006 46.056", "As -0.001 6.013 46.056", "As 4.006 6.010 46.055", "As -0.001 2.003 46.055", "Al -0.001 0.000 47.473", "Al 4.006 4.008 47.473", "Ga 4.006 0.001 47.472", "Ga -0.001 4.008 47.472", "As 2.001 0.001 48.890", "As 6.008 4.008 48.890", "As 6.011 0.001 48.890", "As 2.003 4.008 48.890", "Ga 2.002 2.005 50.309", "Ga 6.010 6.012 50.309", "Ga 2.002 6.012 50.309", "Ga 6.010 2.004 50.309", "As 4.006 2.007 51.728", "As -0.001 6.014 51.728", "As 4.006 6.010 51.728", "As -0.001 2.002 51.728", "Al -0.001 0.001 53.147", "Al 4.006 4.008 53.147", "Ga 4.006 0.001 53.144", "Ga -0.001 4.008 53.144", "As 2.003 0.000 54.563", "As 6.010 4.008 54.563", "As 6.010 0.001 54.563", "As 2.003 4.007 54.563", "Ga 2.003 2.004 55.982", "Ga 6.010 6.011 55.982", "Ga 2.003 6.011 55.982", "Ga 6.011 2.004 55.982"], "doped": ["As 4.004 1.995 0.711", "As -0.003 6.002 0.711", "As 4.004 5.999 0.711", "As -0.003 1.992 0.711", "Ga -0.004 -0.010 2.126", "Ga 4.003 3.997 2.126", "Ga 4.003 -0.010 2.123", "Ga -0.004 3.997 2.123", "As 2.000 -0.010 3.539", "As 6.007 3.998 3.540", "As 6.006 -0.010 3.539", "As 1.999 3.998 3.539", "Ga 1.999 1.994 4.953", "Ga 6.006 6.001 4.953", "Ga 1.999 6.001 4.953", "Ga 6.006 1.994 4.953", "As 4.002 1.995 6.368", "As -0.005 6.002 6.368", "As 4.002 6.002 6.368", "As -0.005 1.994 6.368", "Ga -0.005 -0.009 7.782", "Ga 4.002 3.998 7.782", "Ga 4.002 -0.009 7.782", "Ga -0.005 3.998 7.782", "As 1.998 -0.008 9.198", "As 6.006 3.998 9.197", "As 6.005 -0.008 9.197", "As 1.998 3.998 9.198", "Ga 1.997 1.995 10.613", "Ga 6.005 6.002 10.610", "Ga 1.997 6.002 10.611", "Ga 6.005 1.995 10.612", "As 4.002 1.996 12.027", "As -0.007 6.003 12.025", "As 4.002 6.003 12.025", "As -0.007 1.995 12.027", "Ga -0.008 -0.009 13.441", "Ga 4.002 4.000 13.441", "Ga 4.002 -0.009 13.441", "Ga -0.008 4.000 13.441", "As 1.997 -0.010 14.853", "As 6.005 4.001 14.857", "As 6.005 -0.009 14.857", "As 1.997 4.002 14.853", "Ga 1.997 1.996 16.262", "Ga 6.004 6.003 16.277", "Ga 1.997 6.003 16.273", "Ga 6.004 1.996 16.271", "As 3.996 1.996 17.677", "As -0.005 6.004 17.689", "As 3.999 6.003 17.689", "As -0.001 1.997 17.677", "Ga -0.001 -0.001 19.101", "Ga 3.997 3.994 19.100", "Ga 3.995 -0.002 19.101", "Ga 0.001 3.995 19.100", "As 1.997 -0.003 20.521", "As 6.006 3.984 20.498", "As 6.005 0.008 20.498", "As 1.999 3.996 20.521", "Ga 2.000 1.997 21.954", "Ga 6.007 6.003 21.883", "Ga 1.999 6.004 21.941", "Ga 6.007 1.996 21.946", "As 4.007 1.995 23.363", "As -0.034 6.004 23.308", "As 4.033 6.004 23.308", "As -0.008 1.997 23.363", "Ga -0.012 -0.034 24.765", "Ga 4.013 4.025 24.763", "Ga 4.008 -0.034 24.767", "Ga -0.011 4.027 24.765", "As 1.997 -0.080 26.118", "As 6.007 3.991 26.206", "As 6.007 -0.007 26.206", "As 2.002 4.078 26.114", "Cd 2.005 2.002 27.646", "Ga 6.008 5.999 27.628", "Ga 2.001 6.004 27.600", "Ga 6.012 1.992 27.662", "As 4.092 1.991 29.147", "As 0.002 5.998 29.050", "As 4.001 5.999 29.051", "As -0.083 1.990 29.148", "Al -0.026 -0.021 30.498", "Al 4.027 4.002 30.497", "Ga 4.034 -0.020 30.500", "Ga -0.033 4.002 30.500", "As 2.002 -0.017 31.897", "As 6.002 4.025 31.953", "As 6.014 -0.046 31.954", "As 1.999 3.998 31.897", "Ga 2.001 1.990 33.311", "Ga 6.007 5.996 33.384", "Ga 2.001 5.997 33.319", "Ga 6.009 1.990 33.322", "As 4.001 1.991 34.744", "As 0.014 5.998 34.769", "As 3.988 5.996 34.769", "As 0.002 1.989 34.744", "Al 0.003 -0.008 36.167", "Al 4.000 3.987 36.168", "Ga 3.999 -0.008 36.167", "Ga 0.005 3.987 36.167", "As 1.999 -0.008 37.591", "As 6.009 3.992 37.579", "As 6.010 -0.011 37.579", "As 2.004 3.988 37.592", "Ga 2.002 1.990 39.010", "Ga 6.009 5.998 38.994", "Ga 2.002 5.998 39.000", "Ga 6.010 1.990 38.998", "As 4.009 1.992 40.422", "As -0.003 5.999 40.417", "As 4.007 5.996 40.417", "As -0.005 1.989 40.422", "Al -0.003 -0.014 41.833", "Al 4.007 3.996 41.833", "Ga 4.007 -0.014 41.833", "Ga -0.003 3.996 41.833", "As 2.001 -0.013 43.248", "As 6.008 3.996 43.251", "As 6.011 -0.013 43.251", "As 2.003 3.995 43.248", "Ga 2.002 1.991 44.664", "Ga 6.009 5.999 44.668", "Ga 2.002 5.999 44.665", "Ga 6.009 1.991 44.666", "As 4.005 1.993 46.083", "As -0.001 6.001 46.084", "As 4.005 5.997 46.084", "As -0.002 1.990 46.083", "Al -0.002 -0.012 47.498", "Al 4.005 3.995 47.498", "Ga 4.005 -0.012 47.498", "Ga -0.002 3.995 47.498", "As 2.000 -0.011 48.914", "As 6.008 3.996 48.913", "As 6.010 -0.012 48.913", "As 2.003 3.996 48.914", "Ga 2.001 1.992 50.330", "Ga 6.008 5.999 50.330", "Ga 2.001 5.999 50.330", "Ga 6.008 1.992 50.330", "As 4.005 1.995 51.748", "As -0.003 6.002 51.748", "As 4.005 5.998 51.748", "As -0.003 1.990 51.748", "Al -0.003 -0.011 53.164", "Al 4.004 3.996 53.163", "Ga 4.004 -0.011 53.161", "Ga -0.003 3.996 53.161", "As 2.001 -0.011 54.578", "As 6.008 3.997 54.578", "As 6.008 -0.011 54.578", "As 2.001 3.997 54.578", "Ga 2.000 1.993 55.994", "Ga 6.008 6.000 55.994", "Ga 2.000 6.000 55.994", "Ga 6.008 1.993 55.994"]}, "run_times": ["r²SCAN relaxation in our DFT code, 21 runs (160 atoms): 256 to 828 s each on 16 vCPUs (AMD EPYC, Intel Xeon).", "search of the dopant's sites with the learned potential PET-MAD (160 atoms): 202 s on 16 vCPUs (AMD EPYC).", "r²SCAN single point in our DFT code, 12 runs (2 to 160 atoms): 5 to 126 s each on 16 vCPUs (AMD EPYC, Intel Xeon).", "r²SCAN single point in our DFT code, 17 runs (160 atoms): 229 to 556 s each on 32 vCPUs (AMD EPYC, Intel Xeon).", "HSE06 single point in our DFT code, 10 runs (160 atoms): 171 to 242 s each on 32 vCPUs (AMD EPYC).", "r²SCAN relaxation in our DFT code, 4 runs (320 atoms): 217 to 337 s each on 32 vCPUs (AMD EPYC).", "r²SCAN single point in our DFT code, 4 runs (320 atoms): 337 to 499 s each on 60 vCPUs (AMD EPYC, Intel Xeon).", "r²SCAN band edges of a bulk crystal in our DFT code, 4 runs (2 to 8 atoms): 2 to 15 s each on 16 vCPUs (AMD EPYC).", "HSE06 band edges of a bulk crystal in our DFT code, 2 runs (2 to 8 atoms): 8 to 34 s each on 16 vCPUs (AMD EPYC)."]}